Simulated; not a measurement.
{"material": "amorphous Ta₇₂Hf₁₉Al₉ oxide", "family": "amorphous high-κ oxides", "design": {"base": "Ta", "second": "Hf", "second_percent": 19, "third": "Al", "third_percent": 9, "fourth": null, "fourth_percent": 0, "nitrogen": 0}, "nominal_atomic_percent": {"Al": 2.71, "Hf": 5.73, "O": 69.83, "Ta": 21.72}, "method": "One cell of this glass, which learned potentials quenched from the melt and DFT then relaxed. One cell's values scatter about the glass's. Springs kept the hot anions from pairing. So fast a quench leaves more disorder than a real glass has, and the composition may really crystallise or unmix. VASP then calculated the cells in r²SCAN+rVV10 at one k-point, without spin. A cell counts as relaxed if no force is over 0.15 eV/Å. A learned potential proposes how the ions follow a strain or a field, and directions in which it slides are pinned. That can leave one cell's modulus a fifth too high. The moduli are Voigt's averages, an upper bound. Neighbours are counted within 1.32 times the cation's usual distance to its three nearest anions, and their means are over the cations. The mean bond length averages each kind of bond's median. The formation energy is from the elements' crystals and molecules, whose runs had their own cutoff and k-meshes, with no correction. The electrons' responses are plain r²SCAN's. The spectrum is of independent electrons on a finer mesh, with the empty bands raised by HSE06's shift. Tauc's line is fitted where α is 30,000 to 200,000 per cm, and no gap is given where it ends well below the cells' lowest transitions. The index is at 633 nm, from ε∞ in a finite field, with that spectrum's dispersion.", "check_against_measurements": {"summary": "Against measurements on dense films and bulk glasses of oxides and oxynitrides, this method's mean error, and its root-mean-square error in a change, were: density 1% low and 5% (45 cases); Young's modulus 18% low and 21% (29 cases); index 1% high and 3% (34 cases); dielectric constant κ 3% low and 37% (76 cases); Tauc gap 13% low and 23% (31 cases, and 1 with no value). Over amorphous materials of all sorts, they were 1% high and 2% for 50 bond lengths, and 1% high and 13% for 53 coordination numbers. No formation energy or thermal conductivity was compared.", "properties": {"density": {"bar": "met", "least_change_taken_as_resolved": "12%"}, "Young's modulus": {"bar": "missed, with an error in a change of 21% (23% among films), against a bar of 11% and 64% for predicting no change", "least_change_taken_as_resolved": "26%"}, "refractive index": {"bar": "missed, with an error in a change of 4.1% among films, against a bar of 3.5% and 19% for predicting no change", "least_change_taken_as_resolved": "7%"}, "dielectric constant κ": {"bar": "missed, with an error in a change of 37% (45% among films), against a bar of 15% and 90% for predicting no change", "least_change_taken_as_resolved": "57%"}, "Tauc gap": {"bar": "missed, with an error in a change of 23%, against a bar of 9% and 39% for predicting no change", "least_change_taken_as_resolved": "26%"}, "mean bond length": {"bar": "missed, with an error in a change of 2.7% among films, against a bar of 2% and 22% for predicting no change", "least_change_taken_as_resolved": "4%"}, "mean coordination number": {"bar": "missed, with an error in a change of 13% (15% among films), against a bar of 10% and 69% for predicting no change", "least_change_taken_as_resolved": "17%"}}}, "atoms_in_the_cell": {"Al": 2, "Hf": 6, "O": 70, "Ta": 22}, "density_g_per_cm3": 7.877, "youngs_modulus_gpa": 88.35, "mean_coordination": 5.867, "mean_bond_length_angstrom": 2.003, "formation_energy_ev_per_atom": -3.138, "static_dielectric_constant": 18.96, "refractive_index": 2.103, "tauc_gap_ev": 4.754, "bulk_modulus_gpa": 67.018, "shear_modulus_gpa": 34.504, "electronic_dielectric_constant": 4.25, "hse06_gap_between_levels_at_gamma_ev": 4.707, "failures": [], "structure_from_the_learned_potential": {"cubic_cell_side_angstrom": 11.134, "positions_angstrom": {"Al": [[6.056, 9.756, 8.866], [8.401, 11.087, 4.839]], "Hf": [[10.734, 4.35, 10.658], [6.719, 4.179, 9.402], [4.753, 6.914, 7.524], [0.068, 9.776, 10.849], [10.067, 0.905, 2.071], [1.547, 2.07, 1.099]], "O": [[2.742, 8.858, 2.857], [4.406, 10.808, 1.883], [4.805, 7.008, 2.994], [9.625, 2.981, 5.954], [7.074, 6.724, 4.189], [5.42, 3.966, 3.986], [8.167, 1.611, 9.168], [0.585, 0.121, 1.004], [10.59, 2.417, 0.475], [5.535, 2.249, 2.238], [8.473, 6.32, 1.865], [7.079, 2.72, 5.52], [2.09, 2.462, 8.311], [8.683, 3.78, 10.519], [7.635, 10.149, 9.357], [6.954, 8.195, 0.1], [1.569, 3.719, 11.053], [10.883, 4.023, 3.826], [6.693, 0.282, 0.367], [3.515, 7.525, 9.416], [9.51, 8.375, 6.619], [5.316, 5.568, 8.961], [0.623, 1.8, 2.978], [1.056, 1.301, 5.927], [8.005, 9.373, 4.727], [8.717, 0.017, 6.608], [1.41, 6.138, 10.952], [3.313, 1.553, 0.232], [8.98, 5.942, 5.666], [0.871, 3.893, 6.002], [3.139, 11.128, 7.475], [9.321, 8.727, 0.261], [9.787, 0.967, 4.213], [0.739, 4.872, 8.812], [5.659, 2.938, 8.071], [6.913, 5.828, 10.771], [0.907, 10.048, 7.181], [6.349, 2.69, 10.838], [7.125, 0.831, 3.975], [9.787, 6.169, 10.207], [10.65, 1.232, 8.348], [8.118, 4.377, 7.973], [6.229, 4.952, 6.188], [8.303, 2.183, 1.947], [9.165, 0.266, 0.169], [4.231, 6.499, 5.596], [4.182, 5.551, 0.35], [6.529, 7.688, 6.677], [10.622, 6.851, 3.515], [4.702, 9.647, 4.541], [6.532, 9.378, 2.253], [3.56, 3.813, 6.323], [2.03, 6.228, 2.479], [0.83, 8.612, 4.696], [8.205, 4.169, 3.752], [4.512, 10.233, 9.693], [5.834, 8.026, 9.016], [0.793, 7.2, 7.519], [2.681, 3.496, 2.111], [5.968, 10.406, 7.216], [1.68, 10.979, 9.542], [10.218, 9.926, 9.119], [2.902, 5.767, 7.891], [1.386, 8.566, 9.724], [0.487, 8.513, 1.322], [4.726, 1.286, 5.704], [4.504, 8.227, 0.737], [3.744, 8.816, 7.234], [10.635, 4.96, 1.41], [8.98, 10.348, 2.387]], "Ta": [[8.495, 6.929, 0.156], [9.77, 5.287, 3.022], [5.274, 3.076, 6.303], [8.164, 2.011, 11.029], [4.663, 8.916, 2.62], [4.979, 1.097, 0.913], [2.553, 5.038, 1.086], [7.823, 9.903, 0.953], [8.253, 4.274, 6.133], [5.431, 5.842, 4.363], [7.959, 7.738, 5.568], [6.984, 2.601, 3.462], [0.192, 8.55, 6.434], [11.075, 2.4, 4.821], [1.15, 7.853, 2.875], [8.983, 0.032, 8.432], [1.696, 6.662, 9.179], [2.961, 9.634, 8.888], [1.216, 0.831, 7.805], [4.511, 10.587, 6.154], [5.297, 7.064, 10.635], [1.969, 4.092, 7.4]]}}, "structure_relaxed_by_dft": {"cubic_cell_side_angstrom": 10.948, "positions_angstrom": {"Al": [[6.096, 9.672, 8.728], [8.613, 10.632, 4.376]], "Hf": [[10.411, 4.337, 10.391], [6.522, 4.025, 9.24], [4.626, 6.833, 7.354], [0.145, 9.796, 10.729], [10.065, 1.065, 2.041], [1.96, 2.101, 1.239]], "O": [[2.725, 8.715, 3.22], [4.195, 10.465, 1.632], [4.573, 6.748, 2.805], [9.516, 2.917, 5.9], [6.669, 6.525, 4.224], [5.194, 3.619, 3.979], [8.068, 1.409, 8.913], [0.766, 0.4, 0.946], [10.036, 2.437, 0.416], [5.401, 1.814, 2.15], [7.945, 6.377, 2.115], [6.901, 2.476, 5.558], [2.079, 2.622, 8.255], [8.423, 3.666, 10.124], [7.762, 9.777, 9.065], [6.961, 7.998, 0.115], [1.31, 3.685, 0.256], [10.372, 3.818, 3.309], [6.817, 0.082, 0.271], [3.422, 7.484, 9.152], [9.162, 7.774, 6.844], [5.222, 5.529, 8.802], [0.903, 1.831, 2.993], [1.16, 1.526, 5.889], [8.116, 8.958, 4.588], [9.338, 10.449, 6.3], [1.149, 6.056, 10.791], [3.464, 1.701, 0.013], [8.81, 5.674, 5.21], [0.77, 4.178, 5.61], [3.329, 0.212, 7.517], [9.328, 8.405, 0.402], [9.78, 1.064, 4.125], [0.605, 4.825, 8.603], [5.41, 2.84, 7.952], [6.779, 5.617, 10.703], [1.29, 9.919, 7.189], [6.253, 2.463, 10.64], [7.114, 0.575, 4.052], [9.476, 6.068, 9.746], [10.588, 1.144, 8.303], [7.855, 4.356, 7.752], [5.962, 4.815, 6.048], [8.064, 1.959, 1.918], [9.268, 0.058, 0.162], [3.989, 6.426, 5.451], [3.953, 5.553, 0.184], [6.304, 7.664, 6.552], [10.379, 6.759, 3.424], [4.866, 9.459, 4.457], [6.486, 9.175, 2.296], [3.361, 3.783, 6.092], [1.834, 6.293, 2.519], [0.35, 8.719, 4.831], [7.814, 3.935, 3.722], [4.609, 10.246, 9.647], [5.726, 7.974, 8.878], [0.701, 7.364, 7.507], [2.922, 3.653, 2.151], [6.095, 10.427, 7.106], [1.748, 10.901, 9.525], [10.252, 9.574, 8.773], [2.756, 5.707, 7.732], [1.458, 8.515, 9.775], [0.566, 8.787, 1.552], [4.509, 1.233, 5.435], [4.435, 8.107, 0.698], [3.783, 8.825, 7.104], [9.776, 5.226, 1.139], [9.004, 10.257, 2.535]], "Ta": [[8.458, 6.626, 0.254], [9.214, 5.347, 3.103], [5.047, 2.955, 6.154], [8.157, 1.86, 10.784], [4.561, 8.715, 2.587], [4.998, 0.848, 0.605], [2.428, 5.153, 1.146], [7.842, 9.58, 1.067], [8.019, 4.041, 5.95], [5.097, 5.582, 4.237], [7.797, 7.453, 5.533], [6.757, 2.274, 3.424], [10.762, 8.788, 6.631], [0.043, 2.574, 4.665], [1.0, 7.937, 3.092], [9.011, 10.868, 8.154], [1.573, 6.652, 9.03], [2.986, 9.576, 8.819], [1.404, 0.918, 7.684], [4.589, 10.386, 6.056], [5.286, 6.94, 10.438], [1.809, 4.132, 7.153]]}}, "run_times": ["melt and quench on the learned potential PET-MAD-S 1.6 (with VASP's single points, to correct its pressure), 6 runs (96 to 100 atoms): 6,678 to 10,663 s each on 4 vCPUs (AMD EPYC).", "r²SCAN+rVV10 relaxation in VASP, 6 runs (96 to 100 atoms): 572 to 2,584 s each on 16 vCPUs (AMD EPYC, Intel Xeon).", "r²SCAN response to a field in VASP, 4 runs (96 to 100 atoms): 875 to 1,578 s each on 16 vCPUs (Intel Xeon).", "r²SCAN+rVV10 force constants in VASP, 4 runs (96 to 100 atoms): 693 to 1,297 s each on 16 vCPUs (AMD EPYC, Intel Xeon).", "r²SCAN+rVV10 elastic constants in VASP, 6 runs (96 to 100 atoms): 1,045 to 2,367 s each on 16 vCPUs (AMD EPYC, Intel Xeon).", "HSE06 levels in VASP, 4 runs (96 to 100 atoms): 190 to 341 s each on 16 vCPUs (AMD EPYC, Intel Xeon).", "r²SCAN optical spectrum in VASP, 4 runs (96 to 100 atoms): 689 to 941 s each on 16 vCPUs (AMD EPYC, Intel Xeon)."]}